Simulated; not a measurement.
{"formula": "MnPd4Au3", "space_group": "I4/mmm", "property": "Mössbauer parameters", "of": {"nucleus": "197Au"}, "method": {"name": "r²SCAN", "program": "dft", "known_error": "Those of linear gold(I) were 11 to 38% too small, and those of square-planar gold(III) up to 1.9 mm/s off, most of all where the measured one is near zero. These runs use the DFT code's usual PAW data, as the ground state did."}, "notes": ["The hyperfine field rests on the calculated magnetic order, leaves out its orbital and dipolar parts, which can be as large, and isn't given as a value. It has hardly been tested at this nucleus, and may be several times off.", "Spin–orbit coupling is left out, which can move the gradients at and beside Au. In our tests it moved some heavy elements' by next to nothing, and Bi's in Bi₂Se₃ by over half.", "The gradients are those of the magnetic state, whose order, uneven filling of the orbitals or slight distortion can give a site a gradient or an asymmetry that the structure's symmetry forbids.", "The remaining notes are on the crystal's structure and ground state.", "A non-collinear magnetic order, of which none was calculated, may be lower.", "r²SCAN can give a metal moments that are too large, or that the real one lacks, and can choose the wrong order."], "caution": "Some of these results are doubtful; see the notes after them.", "values": {"sites": {"Au1": {"isomer_shift_mm_per_s": null, "quadrupole_splitting_mm_per_s": -0.8, "Vzz_1e21_V_per_m2": -7.55, "asymmetry": 0, "Vzz_axis": "along c", "contact_hyperfine_field_T": null}, "Au2": {"isomer_shift_mm_per_s": null, "quadrupole_splitting_mm_per_s": -0.03, "contact_hyperfine_field_T": null}}}, "structure": {"cell": {"a": 4.048, "c": 15.467}, "sites": [["Mn", "2a", 0, 0, 0], ["Pd", "8g", 0, 0.5, 0.1213], ["Au", "2b", 0, 0, 0.5], ["Au", "4e", 0, 0, 0.2511]], "relaxed_in": "r²SCAN", "starting_structure": "a calculated one from the Alexandria database"}, "ground_state": {"method": "r²SCAN", "program": "dft", "energy_above_hull_meV_per_atom": 6, "magnetic_order": "ferromagnetic", "kind_of_order_is_decided_in_this_method": false}, "notes_on_the_results": {"notes": ["The parameters are for atoms at rest. Velocities are for the γ ray of 77.3 keV. The splitting has the sign of eQVzz, for the ground level's tabulated quadrupole moment Q of +547 mb (Stone, IAEA, INDC(NDS)-0833, 2021). A site's number counts its element's sites in the structure's order.", "At Au1 the isomer shift comes out as +2.05 mm/s.", "At Au1 the calculation gives a contact hyperfine field of −58.6 T, counted as positive along the crystal's net spin moment.", "At Au2 the isomer shift comes out as +0.44 mm/s.", "At Au2, a coarser mesh of k-points changes the quadrupole splitting by 0.01 mm/s.", "So its gradient, in 10²¹ V/m², isn't given as a value: Vzz = −0.25 along c and η = 0.", "At Au2 the calculation gives a contact hyperfine field of −12.3 T, counted as positive along the crystal's net spin moment.", "By Löwdin's projections in the DFT code, Au1's d orbitals hold 9.70 electrons, and dxy + dx²−y² − (dxz + dyz)/2 − dz² is −0.01, with z along the axis of Vzz; Au2's d orbitals hold 9.74 electrons, and dxy + dx²−y² − (dxz + dyz)/2 − dz² is −0.01, with z along the axis of Vzz. These counts move charge from anions to cations, so they compare only between sites with like neighbours, and to about 0.03 electron. A positive imbalance makes Vzz more positive, but uneven p orbitals, which aren't counted, often outweigh it.", "The isomer shift is against a source in Pt, from the density at the nucleus by a straight line that is fitted to the measured shifts of 12 sites. It misses those by nearly a fifth of their range, so the shift isn't given as a value.", "The remaining notes are on the crystal's structure and ground state.", "The magnetic order is undecided, since the lowest states are too close to rank with confidence."]}, "run_times": {"this_property": ["r²SCAN single point with electric field gradients (8 atoms, 3,087 k-points, spin-polarised): 80 s on 16 vCPUs (Intel Xeon).", "r²SCAN single point with electric field gradients on a coarser k-mesh as a check (8 atoms, 1,728 k-points, spin-polarised): 95 s on 4 vCPUs (Intel Xeon).", "r²SCAN single point (8 atoms, 800 k-points, spin-polarised): 94 s on 4 vCPUs (AMD EPYC).", "Together these used 34 vCPU-minutes."]}}